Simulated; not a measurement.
{"formula": "Sr2AgGa3Ge4", "space_group": "P-4m2", "property": "plasma frequency and Fermi velocity", "method": {"name": "r²SCAN", "program": "The DFT code and BoltzTraP2 26.3.1", "known_error": "In our tests on 28 metals, its plasma frequencies missed the measured ones by 13% in the median and were mostly too high, most of all in the magnets Fe and FeSn, at 1.7 and 2.6 times the measured."}, "notes": ["BoltzTraP2 interpolated the bands from 600 irreducible k-points. The sums over the Fermi surface are at 300 K, without spin–orbit coupling. The plasma frequency is Drude's, unscreened. All electrons are taken to have one mean free path λ, which isn't calculated. Correlations that make electrons heavier are left out."], "values": {"plasma_frequency_eV": 4.78, "rms_fermi_velocity_1e5_m_per_s": 8.17, "resistivity_times_mean_free_path_1e-16_ohm_m2": 20.2, "lowest_plasma_frequency_eV": 1.54, "highest_plasma_frequency_eV": 5.75, "resistivity_times_mean_free_path_along_best_axis_1e-16_ohm_m2": 14.3, "resistivity_times_mean_free_path_along_worst_axis_1e-16_ohm_m2": 107}, "structure": {"cell": {"a": 4.61, "c": 10.205}, "sites": [["Sr", "2g", 0, 0.5, 0.2483], ["Ag", "1a", 0, 0, 0], ["Ga", "1b", 0.5, 0.5, 0], ["Ga", "2g", 0, 0.5, 0.6229], ["Ge", "1c", 0.5, 0.5, 0.5], ["Ge", "1d", 0, 0, 0.5], ["Ge", "2g", 0, 0.5, 0.8671]], "relaxed_in": "r²SCAN", "starting_structure": "a calculated one from the Alexandria database"}, "ground_state": {"method": "r²SCAN", "program": "dft", "energy_above_hull_meV_per_atom": 64, "magnetic_order": "none"}, "notes_on_the_results": {"notes": ["The plasma frequency is 5.75 eV in the ab plane and 1.54 along c, with a root mean square of 4.78. On their own k-mesh, these sums have 0.28 states per eV and atom at the Fermi level.", "The resistivity times λ is 14.3 × 10⁻¹⁶ Ω m² in the ab plane and 107 along c, with a harmonic mean of 20.2."]}, "run_times": {"this_property": ["r²SCAN single point with band energies (10 atoms, 196 k-points, bands at 50 k-points): 30 s on 4 vCPUs (AMD EPYC).", "r²SCAN single point with band energies, 6 runs (10 atoms, 196 k-points): from 17 s (bands at 252 k-points) to 41 s (bands at 320 k-points) on 16 vCPUs (AMD EPYC), summing to 2.9 min.", "BoltzTraP2, band interpolation and Boltzmann transport, 4 runs (10 atoms): from 6 s (4 bands, 50 irreducible k-points) to 7 s (6 bands, 600 irreducible k-points) on 4 vCPUs (AMD EPYC), summing to 25 s.", "Together these used 51 vCPU-minutes."]}}